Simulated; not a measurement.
{"formula": "KAuS5", "space_group": "Ibam", "property": "point defect", "of": {"defect": "Au vacancy"}, "method": {"name": "HSE06 supercell at one k-point, with the atoms held where r²SCAN left them after a search in PBEsol, and corrected for its size", "program": "VASP 6.6.1, with our DFT code for the band gap and the permittivities, and pydefect 0.10.1 for the correction"}, "notes": ["Charges from +3 to −1 were calculated, in a supercell of 56 atoms whose images lie 10.4 Å apart. There, at one mean-value k-point, away from Γ, VASP relaxed 15 defect structures with PBEsol, and then, with r²SCAN, the best at each charge that the defect held. A relaxation stops, often at its first step in the second functional, once it is predicted to gain under 4 meV more in the first or 8 meV in the second, and that gain is counted. One that runs out of steps may have up to 50 meV left. The size correction (after Kumagai and Oba) uses a static permittivity of 5.6 to 8.1 by axis.", "Only the nearest neighbours are listed, so longer bonds may be left out.", "The remaining notes are on the crystal's structure and ground state.", "The gap in r²SCAN is typically 20 to 30% too narrow, by our tests."], "caution": "Some of these results are doubtful; see the notes after them.", "structure": {"cell": {"a": 8.463, "b": 10.869, "c": 15.601}, "sites": [["K", "4a", 0, 0, 0.25], ["K", "4d", 0.5, 0, 0], ["Au", "8g", 0, 0.3633, 0.25], ["S", "8j", 0.0669, 0.161, 0], ["S", "16k", 0.2006, 0.3608, 0.1493], ["S", "16k", 0.2086, 0.1795, 0.1072]], "relaxed_in": "r²SCAN", "starting_structure": "a measured one from the Crystallography Open Database"}, "values": {"host_band_gap_eV": 2.62, "stable_charges": [1, 0, -1], "transition_levels": [{"charges": "+1/0", "above_valence_band_eV": 0.95, "below_conduction_band_eV": 1.66}, {"charges": "0/-1", "above_valence_band_eV": 1.07, "below_conduction_band_eV": 1.55}]}, "ground_state": {"method": "r²SCAN", "program": "our DFT code", "energy_above_hull_meV_per_atom": 0, "magnetic_order": "none"}, "notes_on_the_results": {"notes": ["From another starting structure this defect rearranged the whole cell, so a lower form exists, its energies are upper limits, and its levels may be wrong.", "VASP then ran HSE06 on three of the defect's structures and on the perfect cell, with the atoms held. Those are the states that were stable in r²SCAN or might become so, and the hybrid hasn't tested any other charge. The valence-band top is the perfect cell's highest level, moved by r²SCAN's step from its k-point to the true top, and the gap of 2.6 eV is HSE06's by our DFT code. These values leave out spin–orbit coupling, which narrows the ground state's gap by 0.06 eV.", "As the Fermi level rises through the gap, the defect's charge goes from +1 to 0, then −1. (+1/0) lies 0.95 eV above the valence-band top and 1.66 eV below the conduction-band bottom. (0/−1) lies 1.07 eV above the valence-band top and 1.55 eV below the conduction-band bottom.", "Counting from the valence-band top, the study from r²SCAN's energies, in the same gap, has (+1/0) at 0.76 eV; (0/−1) at 1.13 eV.", "At a charge of +1, one S atom nearby moves 1.2 Å towards the site, and then has 2 S at 2.02 to 2.17 Å, while 5 other S atoms move 0.6 to 1.2 Å towards the site. At a charge of 0, with one unpaired electron and 72% of the atoms' spin on two S, its 2 nearest S (at first 2.31 Å away) move about 0.7 Å inwards. At a charge of −1, its 2 nearest S (at first 2.31 Å away) move about 0.4 Å outwards.", "The charge 0 is stable by only 0.06 eV, which is within this method's error, so it may not be stable at all. HSE06 often makes so wide a gap too narrow, by a few tenths of an eV or, in the widest, by over 2 eV, so levels may lie further from one edge or both than is given, and one just inside the true gap may be missed.", "The remark that a lower form exists rests on a run at a charge of −3, beyond the charges that were calculated here. So a further charge may be stable, but that doesn't show a lower form at any of these."], "on_the_method": {"known_error": "This sort of defect wasn't checked systematically, but donors' levels deeper than 0.1 eV were 0.3 eV from measured ones on average, and anion vacancies' 0.5 eV."}}, "run_times": {"this_property": ["Our DFT code, r²SCAN single point (28 atoms, 16 k-points): 8 s on 4 vCPUs (AMD EPYC).", "Our DFT code, HSE06 single point (28 atoms, 16 k-points): 84 s on 32 vCPUs (Intel Xeon).", "Our DFT code, r²SCAN single point with band energies (28 atoms, 36 k-points, bands at 4 k-points): 13 s on 16 vCPUs (Intel Xeon).", "Our DFT code, r²SCAN DFPT Γ-point phonons, permittivity and Born charges with their ground state (28 atoms, 24 k-points, further k-points of its own for the field's response): 2.3 min on 16 vCPUs (AMD EPYC).", "pydefect, finite-size charge corrections, 16 runs: 2 to 3 s each on 4 vCPUs, summing to 39 s.", "Its runs, timed or not, include those on the perfect crystal, and the semilocal search for the defect's structures."]}}